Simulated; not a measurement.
{"formula": "TiCoNiZn", "space_group": "F-43m", "property": "magnetic ground state among collinear orders", "method": {"name": "r²SCAN", "program": "dft", "known_error": "On metals of V to Ni other than oxides and halides in our tests, it told rightly whether a magnet has a net moment or is an antiferromagnet in 82 of 96, made strong magnets' net moments 14% too large on average, and gave moments to 13 of 22 that have no magnetic order. Its competing phases and elements may have used any of our builds. Put on one zero, their energies agreed within 0.13 meV per atom in nine of ten, but about one magnetic run in fifty ended in another state."}, "notes": ["The moments are spins alone, and a site's is that within a sphere whose radius is about 0.4 of its atom's shortest bond.", "Plain r²SCAN's moments in the antiferromagnetic metals that we tested were about right where the measured ones are large, but 1 to 2 μB too high where those are about 2 μB or less. Plain r²SCAN also gives moments, small or large, to many metals that have no magnetic order."], "caution": "Some of these results are doubtful; see the notes after them.", "values": {"magnetic_order": "antiferromagnetic", "kind_of_order_is_decided_in_this_method": true, "net_moment_μB_per_formula_unit": 0.0, "site_moments_μB": {"Co": [1.39, -1.39], "Ni": [0.22, -0.22]}, "list_of_orders": [{"order": "the ground state's order (spins opposed in 2/3 of the Co–Co pairs at 4.11 Å and none at 5.82 Å)", "energy_meV_per_magnetic_atom": -43}, {"order": "parallel spins", "energy_meV_per_magnetic_atom": 0}, {"order": "spins opposed in 2/3 of the Co–Co pairs at 4.11 Å and 1/3 at 5.82 Å", "energy_meV_per_magnetic_atom": 26}, {"order": "spins opposed in half of the Co–Co pairs at 4.11 Å and all at 5.82 Å", "energy_meV_per_magnetic_atom": 124}]}, "structure": {"cell": {"a": 5.818}, "sites": [["Ti", "4a", 0, 0, 0], ["Co", "4c", 0.25, 0.25, 0.25], ["Ni", "4d", 0.75, 0.75, 0.75], ["Zn", "4b", 0.5, 0.5, 0.5]], "relaxed_in": "r²SCAN", "starting_structure": "a calculated one from the Alexandria database"}, "ground_state": {"method": "r²SCAN", "program": "dft", "energy_above_hull_meV_per_atom": 0}, "notes_on_the_results": {"notes": ["By their coarse meshes of k-points, the list's energies can be several meV off.", "The crystal's relaxation began in space group I-4m2 with 4 atoms in the primitive cell, and ended within 0.03 Å of the higher symmetry of space group F-43m.", "Spins are opposed in 2/3 of the Co–Co pairs at 4.11 Å and in none at 5.82 Å. The spins form alternating (001) layers, 2.9 Å apart.", "This is the lowest state found from ten collinear starts. The list's distances and energies, per Co, are from rougher runs with fewer k-points, on the structure relaxed from parallel spins. With the two compared states relaxed and with the full k-points, this state lies 40 meV per Co below parallel spins. The list leaves out the state without moments, which lies at +232."]}}